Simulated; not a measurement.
{"material": "amorphous Nb₀.₇Ti₀.₃O₂.₃₅ on InGaAs₂", "family": "amorphous insulators on silicon, germanium and other cubic channels", "design": {"channel": "InGaAs2", "host": "Nb", "guest": "Ti", "share": 0.3, "nitrogen": 0}, "what": "one cell of amorphous Nb₀.₇Ti₀.₃O₂.₃₅", "formula": "Nb22Ti9O73", "method": "Quenched from the melt with the learned potential PET-MAD, which also gave the vibrations, and relaxed with its cell in r²SCAN (our DFT code). The gap with vibrations is from one snapshot, so its difference from the gap at rest is noisy. A gap is at Γ. It passes over one filled level for every 20 anions, and up to as many empty ones that are spread over fewer than ten atoms. The optical permittivity is from r²SCAN in VASP.", "check_against_measurements": {"summary": "This method failed its check, against internal photoemission from one group on 12 channels and photoemission from seven groups on silicon. Between channels, a change in the insulator's conduction edge over the channel's valence edge was 0.68 eV off (root mean square), where 0.5 was allowed and predicting no change gives 0.70. A change of insulator was 0.69 eV off for electrons, against 0.64, and 0.87 for holes, against 0.92. Without silica, both were about twice as far off as predicting no change. Against internal photoemission, the conduction edges of insulators other than silica lay 0.5 eV too low on silicon, on average, and 0.5 eV too high on germanium. Barriers for holes were 0.7 eV too high on average, and Al₂O₃'s and HfO₂'s on silicon 0.9 to 2.3 eV too high. Nine of the alloy channels weren't compared, SiGe among them. The channel's gap, which the barrier for electrons subtracts, is unchecked, as are the density, the permittivity and the bonds.", "properties": {}}, "caveats": ["By our own rule, a cell is partly crystallised if its cations' strongest Bragg peak is over half a perfect crystal's. Glassy ones have 0.15 to 0.4 of it, and some lie between.", "The hybrid's gaps of these glasses can miss those of real films by about 2 eV either way. Silica's is 9.9 eV against a measured 8.9 (Afanas'ev and Stesmans, 2000)."], "quench_ps": 14.7, "partly_crystallised": false, "density_g_cm3": 3.067, "optical_permittivity_zz": 3.143, "gap_ev": {"r2scan": 3.497, "hse06": 4.584, "dielectric_dependent_pbe0": 5.982, "dielectric_dependent_pbe0_with_vibrations": 5.749}, "cations": {"Nb": {"anions_around": 5.318, "median_bond_angstrom": 1.93}, "Ti": {"anions_around": 4.778, "median_bond_angstrom": 1.865}}, "largest_force_left_ev_angstrom": 0.011, "structure_from_learned_potential": {"lattice_angstrom": [[12.631, 0.0, 0.0], [0.0, 12.631, 0.0], [0.0, 0.0, 12.631]], "sites_fractional": [["O", 0.3967, 0.2753, 0.2711], ["Nb", 0.4737, 0.0819, 0.9729], ["Nb", 0.4109, 0.7788, 0.2477], ["Nb", 0.6245, 0.5999, 0.5075], ["O", 0.1555, 0.5052, 0.4678], ["O", 0.5006, 0.3326, 0.4685], ["O", 0.2716, 0.6507, 0.5296], ["Nb", 0.0604, 0.4684, 0.3525], ["Nb", 0.4536, 0.4214, 0.6688], ["O", 0.3191, 0.7269, 0.3604], ["O", 0.3544, 0.4901, 0.3655], ["O", 0.598, 0.6099, 0.0465], ["Nb", 0.2097, 0.0347, 0.9273], ["Ti", 0.7095, 0.4642, 0.6995], ["O", 0.5264, 0.1158, 0.6072], ["O", 0.6827, 0.7483, 0.5298], ["O", 0.424, 0.5111, 0.7813], ["O", 0.4586, 0.1071, 0.8255], ["Nb", 0.3226, 0.9903, 0.4077], ["O", 0.4768, 0.1253, 0.1223], ["Ti", 0.4148, 0.1413, 0.6916], ["Nb", 0.962, 0.3763, 0.6058], ["O", 0.5928, 0.3774, 0.7099], ["O", 0.6147, 0.1297, 0.9605], ["O", 0.5262, 0.6814, 0.8368], ["O", 0.0861, 0.3254, 0.3232], ["O", 0.5885, 0.0362, 0.3068], ["O", 0.0588, 0.6314, 0.6071], ["O", 0.4157, 0.1034, 0.385], ["Nb", 0.6402, 0.6278, 0.9078], ["O", 0.9734, 0.1441, 0.7185], ["O", 0.7551, 0.8623, 0.6925], ["Ti", 0.2588, 0.5889, 0.3866], ["O", 0.8565, 0.134, 0.9066], ["O", 0.472, 0.935, 0.9829], ["O", 0.5448, 0.8285, 0.2724], ["O", 0.6076, 0.2505, 0.2997], ["Nb", 0.9819, 0.0765, 0.8446], ["O", 0.3059, 0.4467, 0.608], ["O", 0.3298, 0.7189, 0.9021], ["O", 0.3965, 0.2811, 0.6903], ["O", 0.3655, 0.7986, 0.1096], ["Ti", 0.7232, 0.0884, 0.8736], ["O", 0.96, 0.4445, 0.4781], ["O", 0.1272, 0.8385, 0.68], ["O", 0.6919, 0.2029, 0.5028], ["Nb", 0.1305, 0.2151, 0.4256], ["O", 0.2628, 0.2868, 0.4444], ["O", 0.7645, 0.3777, 0.3449], ["Nb", 0.3416, 0.8484, 0.9672], ["O", 0.2452, 0.608, 0.7419], ["O", 0.7798, 0.6026, 0.446], ["Ti", 0.3832, 0.6543, 0.7817], ["O", 0.9396, 0.5226, 0.285], ["O", 0.1561, 0.56, 0.2828], ["O", 0.0778, 0.1033, 0.9614], ["O", 0.0809, 0.2521, 0.557], ["O", 0.3095, 0.9392, 0.8503], ["O", 0.882, 0.252, 0.5748], ["Nb", 0.0094, 0.7586, 0.6478], ["O", 0.6113, 0.5374, 0.36], ["O", 0.3245, 0.921, 0.2829], ["O", 0.4528, 0.8945, 0.4512], ["O", 0.2698, 0.8952, 0.5255], ["O", 0.8326, 0.0263, 0.5582], ["Nb", 0.949, 0.1169, 0.5574], ["Ti", 0.3785, 0.3487, 0.3903], ["Nb", 0.4997, 0.1615, 0.2654], ["Ti", 0.1853, 0.975, 0.6492], ["O", 0.2009, 0.083, 0.4016], ["O", 0.6871, 0.4332, 0.535], ["Nb", 0.7926, 0.522, 0.3275], ["O", 0.5449, 0.4288, 0.1691], ["O", 0.4987, 0.6942, 0.4786], ["Nb", 0.3779, 0.7658, 0.5232], ["O", 0.0757, 0.0256, 0.5813], ["Nb", 0.1907, 0.5323, 0.6288], ["O", 0.3978, 0.7498, 0.6696], ["O", 0.7039, 0.1078, 0.7339], ["O", 0.4522, 0.6383, 0.2188], ["Nb", 0.5795, 0.556, 0.1972], ["O", 0.1379, 0.0287, 0.7886], ["O", 0.9918, 0.1361, 0.4169], ["Nb", 0.6516, 0.325, 0.4372], ["O", 0.7363, 0.5763, 0.2037], ["O", 0.7487, 0.7307, 0.9006], ["O", 0.8551, 0.4326, 0.6895], ["O", 0.7345, 0.9483, 0.8944], ["O", 0.2989, 0.0691, 0.6437], ["O", 0.6414, 0.9616, 0.5294], ["Ti", 0.5947, 0.9212, 0.3809], ["O", 0.9359, 0.9373, 0.8366], ["O", 0.5048, 0.5207, 0.5699], ["O", 0.695, 0.5072, 0.8455], ["Nb", 0.7692, 0.8624, 0.5231], ["Ti", 0.6652, 0.0912, 0.5951], ["Nb", 0.8125, 0.8408, 0.819], ["O", 0.9257, 0.7415, 0.7673], ["O", 0.7405, 0.881, 0.3797], ["O", 0.6804, 0.5937, 0.653], ["O", 0.9154, 0.8132, 0.5431], ["O", 0.087, 0.4303, 0.675], ["O", 0.2137, 0.9167, 0.0198], ["O", 0.3172, 0.1236, 0.9731]]}, "structure_after_r2scan": {"lattice_angstrom": [[12.622, 0.026, 0.077], [0.026, 12.706, -0.211], [0.077, -0.211, 12.301]], "sites_fractional": [["O", 0.3935, 0.2824, 0.3081], ["Nb", 0.4596, 0.0905, 0.9823], ["Nb", 0.4287, 0.7893, 0.2499], ["Nb", 0.634, 0.5995, 0.5087], ["O", 0.1602, 0.5049, 0.4505], ["O", 0.5001, 0.3441, 0.497], ["O", 0.275, 0.6474, 0.5189], ["Nb", 0.0713, 0.4562, 0.3328], ["Nb", 0.4671, 0.4191, 0.6705], ["O", 0.3197, 0.7273, 0.3518], ["O", 0.3625, 0.4905, 0.3639], ["O", 0.6002, 0.6094, 0.0517], ["Nb", 0.1977, 0.032, 0.9412], ["Ti", 0.7224, 0.4729, 0.6978], ["O", 0.5169, 0.1089, 0.6131], ["O", 0.6909, 0.7471, 0.5138], ["O", 0.4226, 0.5096, 0.7842], ["O", 0.4405, 0.1186, 0.8338], ["Nb", 0.3154, 0.9847, 0.3999], ["O", 0.4574, 0.1354, 0.1368], ["Ti", 0.404, 0.1473, 0.6952], ["Nb", 0.9684, 0.3756, 0.5975], ["O", 0.6015, 0.3807, 0.7136], ["O", 0.6018, 0.1328, 0.9718], ["O", 0.526, 0.6834, 0.8381], ["O", 0.1001, 0.3114, 0.3121], ["O", 0.5915, 0.05, 0.3103], ["O", 0.0673, 0.6325, 0.6009], ["O", 0.4112, 0.0956, 0.3957], ["Nb", 0.6406, 0.6318, 0.9117], ["O", 0.9619, 0.1467, 0.7254], ["O", 0.7518, 0.8634, 0.6894], ["Ti", 0.2644, 0.5886, 0.3675], ["O", 0.8434, 0.1366, 0.9199], ["O", 0.4622, 0.9459, 0.9849], ["O", 0.5667, 0.8393, 0.2456], ["O", 0.5991, 0.2618, 0.3105], ["Nb", 0.9702, 0.0814, 0.8546], ["O", 0.3211, 0.4465, 0.581], ["O", 0.3233, 0.7243, 0.8949], ["O", 0.3951, 0.288, 0.6942], ["O", 0.3831, 0.7948, 0.1056], ["Ti", 0.7125, 0.0879, 0.8839], ["O", 0.9689, 0.4365, 0.465], ["O", 0.1269, 0.8415, 0.6757], ["O", 0.6825, 0.2016, 0.5124], ["Nb", 0.129, 0.2085, 0.4234], ["O", 0.2554, 0.277, 0.4629], ["O", 0.7737, 0.3615, 0.3542], ["Nb", 0.3364, 0.8503, 0.9709], ["O", 0.2497, 0.6025, 0.7342], ["O", 0.7911, 0.5931, 0.436], ["Ti", 0.3887, 0.6539, 0.7777], ["O", 0.9477, 0.5016, 0.2662], ["O", 0.1665, 0.5436, 0.2595], ["O", 0.0648, 0.1009, 0.9762], ["O", 0.0727, 0.2468, 0.5613], ["O", 0.2982, 0.9424, 0.8546], ["O", 0.8764, 0.2561, 0.5735], ["Nb", 0.0116, 0.759, 0.642], ["O", 0.617, 0.52, 0.3635], ["O", 0.3201, 0.9203, 0.2671], ["O", 0.4537, 0.8779, 0.413], ["O", 0.2815, 0.8956, 0.5218], ["O", 0.8253, 0.0279, 0.5578], ["Nb", 0.942, 0.1201, 0.5594], ["Ti", 0.3684, 0.3633, 0.4333], ["Nb", 0.4878, 0.1698, 0.2812], ["Ti", 0.1776, 0.9815, 0.6566], ["O", 0.1947, 0.0763, 0.3908], ["O", 0.6937, 0.4392, 0.5398], ["Nb", 0.8031, 0.5018, 0.3211], ["O", 0.5304, 0.4265, 0.161], ["O", 0.5045, 0.6901, 0.4701], ["Nb", 0.3811, 0.7599, 0.5124], ["O", 0.0702, 0.0281, 0.583], ["Nb", 0.1991, 0.5313, 0.6161], ["O", 0.3988, 0.7462, 0.6631], ["O", 0.6949, 0.1015, 0.7398], ["O", 0.4684, 0.6463, 0.2315], ["Nb", 0.5807, 0.5453, 0.2012], ["O", 0.1279, 0.0337, 0.7959], ["O", 0.9877, 0.1329, 0.4154], ["Nb", 0.6533, 0.3236, 0.4447], ["O", 0.7392, 0.5444, 0.1954], ["O", 0.7476, 0.7348, 0.9038], ["O", 0.8664, 0.4396, 0.6899], ["O", 0.7257, 0.9492, 0.8999], ["O", 0.2881, 0.0765, 0.6454], ["O", 0.6348, 0.9558, 0.5256], ["Ti", 0.6029, 0.9273, 0.3663], ["O", 0.9277, 0.9428, 0.8395], ["O", 0.5199, 0.5378, 0.5886], ["O", 0.6988, 0.5119, 0.8485], ["Nb", 0.7735, 0.8649, 0.5166], ["Ti", 0.6565, 0.085, 0.5978], ["Nb", 0.8081, 0.8431, 0.819], ["O", 0.926, 0.7476, 0.7643], ["O", 0.7502, 0.8914, 0.3713], ["O", 0.7061, 0.6038, 0.6533], ["O", 0.9188, 0.8156, 0.5369], ["O", 0.0969, 0.431, 0.6619], ["O", 0.2094, 0.913, 0.0326], ["O", 0.2991, 0.124, 0.9896]]}, "run_times": ["r²SCAN and HSE06 on the channel's crystal in our DFT code (8 atoms): 279 s on 16 vCPUs (AMD EPYC).", "melt, quench and vibrations of the glass with PET-MAD, 6 runs (104 atoms): 1,770 to 3,631 s each on 4 vCPUs (AMD EPYC).", "r²SCAN relaxation of the glass in our DFT code, 6 runs (104 atoms): 393 to 1,127 s each on 16 vCPUs (AMD EPYC, Intel Xeon).", "levels of the glass in our DFT code, once with HSE06 and twice with dielectric-dependent PBE0, 6 runs (104 atoms): 400 to 1,163 s each on 16 vCPUs (AMD EPYC, Intel Xeon).", "melt and quench of the insulator on the channel with PET-MAD, 10 runs (234 atoms): 560 to 1,214 s each on 16 vCPUs (AMD EPYC, Intel Xeon).", "r²SCAN relaxation of the stack in our DFT code, 10 runs (234 atoms): 339 to 1,040 s each on 16 vCPUs (AMD EPYC, Intel Xeon)."]}